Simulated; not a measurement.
{"formula": "Y8Sn5P", "space_group": "I-4", "property": "relaxed structure and formation energy", "method": {"name": "r²SCAN", "program": "dft", "known_error": "On alloys and other crystals with few anions or none in our tests, it missed measured formation enthalpies by 0.05 eV per atom and volumes by 1.5% on average. Its competing phases and elements may have used any of our builds. Put on one zero, their energies agreed within 0.13 meV per atom in nine of ten, but about one magnetic run in fifty ended in another state."}, "notes": ["A learned potential took the relaxation's first steps, and DFT finished it. No distortion of lower symmetry was looked for, except any that an order of spins or orbitals brings, so the crystal may be unstable against one.", "The values with spin–orbit coupling rest on a further run, with no atom moved and the spins started along c. All the others leave it out.", "The hull is built from a list of measured and predicted phases of these elements, in the same method. Most of those were relaxed by a learned potential and then loosely by DFT, which in a few left the potential's cell as it was.", "In our tests the cohesive energies of 22 transition metals missed by 0.4 eV per atom on average, and a compound carries its elements' errors in proportion.", "The states at the Fermi level are averaged over about 0.1 eV.", "A label such as Y1 counts that element's sites, in the structure's order.", "Our list of phases has no other structure of this formula, so none was compared.", "r²SCAN puts grey tin, the reference for Sn, about 0.1 eV per atom too far below white tin, the metal (against the real difference in Mehl et al., arXiv:2010.07168). So a metal's formation energy can be about 0.1 eV too high for each Sn atom, as our fit to measured intermetallics also finds, with a wide scatter. That changes its energy above the hull only where elemental Sn is a competing phase."], "caution": "Some of these results are doubtful; see the notes after them.", "structure": {"cell": {"a": 9.123, "c": 9.291}, "sites": [["Y", "8g", 0.0726, 0.3213, 0.9461], ["Y", "8g", 0.0667, 0.1958, 0.3011], ["Sn", "2a", 0, 0, 0], ["Sn", "8g", 0.1218, 0.249, 0.625], ["P", "2c", 0, 0.5, 0.25]], "relaxed_in": "r²SCAN", "before_relaxation": {"source": "a guess, made by putting other elements into a known structure and scaling its cell", "space_group": "I-4", "cell": {"a": 9.165, "c": 9.166}, "sites": [["Y", "8g", 0.0671, 0.3181, 0.9425], ["Y", "8g", 0.0675, 0.1884, 0.3063], ["Sn", "2a", 0, 0, 0], ["Sn", "8g", 0.1249, 0.249, 0.6253], ["P", "2c", 0, 0.5, 0.25]]}}, "values": {"formation_energy_eV_per_atom": -0.957, "energy_above_hull_meV_per_atom": 77, "cohesive_energy_eV_per_atom": 4.72, "band_gap_eV": 0.0, "states_at_fermi_level_per_eV_per_atom": 0.62, "unenhanced_sommerfeld_coefficient_mJ_per_K2_per_mol_of_atoms": 1.45, "density_g_per_cm3": 5.74, "volume_Å3_per_atom": 27.62, "magnetic_order": "ferromagnetic", "kind_of_order_is_decided_in_this_method": false, "net_moment_μB_per_formula_unit": 0.82, "formation_energy_with_spin_orbit_eV_per_atom": -0.959, "band_gap_with_spin_orbit_eV": 0.0, "states_at_fermi_level_with_spin_orbit_per_eV_per_atom": 0.61, "dimensions_of_bonding": 3, "is_polar": false, "nearest_neighbours_Å": {"Y–P": 2.88, "Y–Sn": 3.04}, "neighbours": {"Y1": "5 Sn at 3.05 to 3.31 Å, 1 P at 3.33 Å and 3 Y (1 at 3.49, 1 at 3.52 and 1 at 3.56 Å)", "Y2": "1 P at 2.88 Å, 5 Sn at 3.04 to 3.41 Å and 2 Y at 3.49 and 3.56 Å", "Sn1": "8 Y (4 at 3.05 and 4 at 3.38 Å)", "Sn2": "8 Y at 3.04 to 3.41 Å", "P": "8 Y (4 at 2.88 and 4 at 3.33 Å)"}, "lowest_mixture_of_other_formulas": [{"formula": "Y5Sn3P", "space_group": "P6_3/mcm", "share_of_atoms": 0.643, "formation_energy_eV_per_atom": -1.121, "structure_is_by_analogy": true}, {"formula": "Y5Sn3", "space_group": "P6_3/mcm", "share_of_atoms": 0.191, "formation_energy_eV_per_atom": -0.866, "structure_is_from": "the Materials Project"}, {"formula": "Y4Sn3", "space_group": "I-43d", "share_of_atoms": 0.167, "formation_energy_eV_per_atom": -0.887, "structure_is_by_analogy": true}], "energy_above_that_mixture_meV_per_atom": 77}, "notes_on_the_results": {"notes": ["The formation energy is relative to hcp Y (ferromagnetic in r²SCAN, unlike the real metal; the moments lower that metal by about 40 meV per Y atom), grey Sn and black P (measured enthalpies usually start from red P or else from white P, which lies higher).", "The magnetic order is undecided, since no order with opposed spins was tried. DFT often gives a metal weak moments that the real one lacks, so this one's may not be real."]}, "run_times": {"relaxation_and_ground_state": ["The learned potential PET-MAD, first guess at the structure, which DFT may not use (14 atoms): 21 s on 4 vCPUs (AMD EPYC).", "r²SCAN single point, 2 runs (14 atoms): 15 s (96 k-points, light settings) and 23 s (3×3×3 k-mesh, spin-polarised) on 4 vCPUs (AMD EPYC).", "r²SCAN single point, 3 runs (14 atoms, spin-polarised): from 13 s (96 k-points, light settings) to 41 s (256 k-points) on 16 vCPUs (AMD EPYC), summing to 68 s.", "r²SCAN relaxation (14 atoms, 96 k-points, spin-polarised, 5 steps): 29 s on 16 vCPUs (AMD EPYC).", "r²SCAN single point with band energies (14 atoms, 256 k-points, bands at 89 k-points, spin-polarised): 62 s on 16 vCPUs (AMD EPYC).", "r²SCAN single point with density of states (14 atoms, 4×4×4 k-mesh, 8×8×8 k-mesh for the density of states, spin-polarised): 30 s on 16 vCPUs (AMD EPYC).", "r²SCAN+SOC single point with density of states (14 atoms, 4×4×4 k-mesh, 8×8×8 k-mesh for the density of states): 1.9 min on 16 vCPUs (AMD EPYC).", "Together these used 84 vCPU-minutes."]}}